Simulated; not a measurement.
{"formula": "Sn2P2S6", "space_group": "Pc", "property": "relaxed structure and ground state", "method": {"name": "PBE", "program": "VASP 6.6.1", "in_general": "The crystal is relaxed with density functional theory in VASP, a plane-wave PAW code, using PBE, a GGA functional, with spin. DFT starts from a learned potential's guess (PET-MAD or PET-OMat) where that lies near the starting structure, and from the starting structure too where the guess goes far. A few collinear magnetic orders are tried wherever a moment survives, and the relaxation keeps the starting symmetry unless such an order lowers it. All this is at 0 K, for perfectly ordered crystals, without zero-point energy, spin–orbit coupling, a Hubbard U or long-range dispersion forces. VASP gives the energies, forces and stresses, and our own optimiser moves the atoms and the cell, with the stress corrected for the finite cutoff."}, "notes": ["Its formula, as written here, counts as 2 formula units."], "values": {"volume_Å3_per_atom": 25.36, "density_g_per_cm3": 3.22, "formation_energy_eV_per_atom": -0.361, "band_gap_eV": 2.15, "least_direct_gap_eV": 2.23, "magnetic_order": "none"}, "structure": {"cell": {"a": 6.662, "b": 7.702, "c": 11.91, "beta": 123.9}, "sites": [["Sn", "2a", 0, 0.1001, 0], ["Sn", "2a", 0.4532, 0.3675, 0.51], ["P", "2a", 0.071, 0.3642, 0.6377], ["P", "2a", 0.3244, 0.149, 0.7688], ["S", "2a", 0.1032, 0.0475, 0.2519], ["S", "2a", 0.2971, 0.4495, 0.145], ["S", "2a", 0.4781, 0.0732, 0.6668], ["S", "2a", 0.5549, 0.2386, 0.9588], ["S", "2a", 0.8455, 0.2508, 0.4533], ["S", "2a", 0.8985, 0.453, 0.724]], "relaxed_in": "PBE", "starting_structure": "a measured one from the Crystallography Open Database", "before_relaxation": {"space_group": "Pc", "cell": {"a": 6.513, "b": 7.488, "c": 11.31, "beta": 124}, "sites": [["Sn", "2a", 0, 0.1144, 0], ["Sn", "2a", 0.4363, 0.3755, 0.5009], ["P", "2a", 0.0682, 0.3608, 0.6566], ["P", "2a", 0.322, 0.1447, 0.7904], ["S", "2a", 0.0979, 0.052, 0.278], ["S", "2a", 0.2975, 0.4483, 0.1672], ["S", "2a", 0.4813, 0.0633, 0.6877], ["S", "2a", 0.5606, 0.2437, 0.9879], ["S", "2a", 0.8361, 0.2511, 0.4628], ["S", "2a", 0.8992, 0.4462, 0.7518]]}}, "measured": ["Measured at an unlisted temperature: a = 6.513 Å, b = 7.488 Å, c = 11.310 Å and β = 124.00° (Zeitschrift für Naturforschung B 29, 312, 1974; COD 7222638). The relaxed volume is 10.9% larger. In the measured cell, the relaxed fractional coordinates put every atom within 0.26 Å of its measured place."], "notes_on_the_results": {"notes": ["Relaxed Sn₂P₂S₆ (its formula unit is taken as SnPS₃): space group Pc, 20 atoms in the primitive cell, 25.36 Å³ per atom, 3.22 g/cm³", "Neighbours: Sn1 and Sn2 have 5 S at 2.70 to 3.24 Å [2 more S at 3.53 to 3.62 Å]. P1 and P2 have 3 S at 2.02 to 2.06 Å and 1 P at 2.26 Å. S1 and S6 have 1 P at 2.04 Å and 1 Sn at 2.70 to 2.71 Å (P–S–Sn 87 to 94°). S2 has 1 P at 2.05 Å and 2 Sn at 2.74 and 3.21 Å. S3, S4 and S5 have 1 P at 2.02 to 2.06 Å and 2 Sn at 2.83 to 3.24 Å. The shortest Sn–P distance is 3.30 Å.", "The strongest bonds, judged by their lengths, form layers, and the shortest contact between those is Sn–S at 3.21 Å.", "DFT ends in this structure both from the starting structure and from a learned potential's guess.", "Formation energy: −0.361 eV per atom, from grey Sn (space group Fd-3m), black P (space group Cmce; measured enthalpies usually start from red P or else from white P, which lies higher) and orthorhombic S₈ (space group Fddd).", "Magnetism: no moments survive from a start with parallel spins.", "Band gap (PBE): 2.15 eV, indirect, from a point near k = (0, 0.31, 0) to a point near k = (0.5, 0.25, 0). The least direct gap is 2.23 eV, at a point near k = (0.47, 0, −0.87). Here k is in the reciprocal axes of the conventional cell."]}, "run_times": {"this_calculation": ["VASP, PBE single point, 2 runs (20 atoms, 12 k-points, spin-polarised, light settings): 49 to 60 s each on 32 vCPUs.", "The learned potential PET-OMat, finite-difference Hessian to precondition DFT's relaxation, 3 runs (20 atoms): 9 to 19 s each on 4 vCPUs, summing to 45 s.", "VASP, PBE relaxation, 3 runs (20 atoms): from 2.5 min (12 k-points, 5 steps) to 3.9 min (8 k-points, 8 steps) on 32 vCPUs, summing to 9.4 min.", "VASP, PBE single point with band energies (20 atoms, 24 k-points, bands at 127 k-points): 9.2 min on 32 vCPUs (AMD EPYC).", "Together these used 11 vCPU-hours."]}}